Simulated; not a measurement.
{"material": "Cu(111) on B-ended HfB₂(0001) (aluminium diboride structure)", "family": "metal films on borides", "design": {"metal": "Cu(111)", "substrate": "HfB2(0001):B"}, "interface": "Cu(111) on B-ended HfB₂(0001) (aluminium diboride structure)", "metal_structure": "fcc", "model": "A clean film on a clean face, at 0 K. It is strained to a common cell with at least six of its atoms to a layer, and never to a smaller one or a multiple of that, even where the two lattices match, so it usually meets the face at many different sites. The work of adhesion is the work to part them, or twice the metal's surface energy if that is less. The contact angle follows from it by the Young–Dupré equation.", "method": "r²SCAN+rVV10 with PAW at 450 eV, in the DFT code. The learned potential PET-MAD searched for the face's reconstruction and the film's placing, and DFT relaxed the lowest that it found, with the ceramic's lower half held and the film's outer layers rigid. There is no dipole correction. Each material's crystal and surface energy, and an insulator's band edges, were calculated once beforehand, and aren't among this design's timed runs.", "check_against_measurements": {"summary": "The work of adhesion was compared with published wetting, mostly read at second hand (Samsonov 1973, Passerone 2006 and 2007, and others). Nearly all is of liquid drops, whose works were divided by 0.78, the median ratio of the liquids' measured tensions to the calculated surface energies. On 18 pairs, changes were 1.21 J/m² off, against 1.36 for predicting none. All 18 were calculated to wet fully, though 13 were measured at over 90°, perhaps on oxidised faces. Each value is then twice the metal's surface energy, whatever the substrate. With one disputed pair, Cu on TiB₂, the method is no better than predicting no change. The height is unchecked. Those pairs are all on TiB₂, ZrB₂ and HfB₂, so the other borides are unchecked, as are films of Sb, Bi and compounds.", "properties": {"work of adhesion": {"bar": "missed, with an error in a change of 1.21 J/m² where at most 0.45 was allowed, and 55% of signs right where 80% were needed", "least_change_taken_as_resolved": "1.3 J/m²"}}}, "known_limit": "The work to part is the strained film's, while the metal's surface energy is the unstrained one. The contact angle, the cap on the work of adhesion and any interface energy therefore mix the two, and may be biased where the strain changes the film's area by over 5%, as it does in this cell. The size of that bias wasn't calculated.", "work_of_adhesion_J_per_m2": 3.71, "work_to_part_J_per_m2": 4.09, "work_to_part_before_sides_relax_J_per_m2": 4.3, "work_to_part_by_PET_MAD_J_per_m2": 3.34, "given_back_as_sides_relax_J_per_m2": {"film": 0.08, "ceramic": 0.13}, "contact_angle_degrees": 0, "metal_surface_energy_J_per_m2": 1.85, "ceramic_surface_energy_mean_of_both_faces_J_per_m2": 4.41, "first_layer_above_highest_ceramic_atom_angstrom": 1.8, "first_layer_to_nearest_ceramic_atom": {"Cu–Hf": {"least_angstrom": 3.2, "mean_angstrom": 3.74, "film_atoms": 13, "film_atoms_near_the_least": 2, "near_means_within_angstrom": 0.35}, "Cu–B": {"least_angstrom": 2.05, "mean_angstrom": 2.11, "film_atoms": 13, "film_atoms_near_the_least": 13, "near_means_within_angstrom": 0.35}}, "in_the_top_angstrom_of_a_cell_of_the_bare_face": "2 B", "area_angstrom2": 76.5, "film_principal_strains": [0.0351, 0.0351], "angle_as_laid_between_film_shortest_in_plane_bond_and_face_shortest_repeat_degrees": 13.9, "k_mesh": [3, 3, 1], "structure_relaxed_by_PET_MAD": {"cell_angstrom": [[9.397, 0.0, 0.0], [-4.699, 8.138, 0.0], [0.0, 0.0, 27.594]], "elements": ["Hf", "Hf", "Hf", "Hf", "Hf", "Hf", "Hf", "Hf", "Hf", "B", "B", "B", "B", "B", "B", "B", "B", "B", "B", "B", "B", "B", "B", "B", "B", "B", "B", "Hf", "Hf", "Hf", "Hf", "Hf", "Hf", "Hf", "Hf", "Hf", "B", "B", "B", "B", "B", "B", "B", "B", "B", "B", "B", "B", "B", "B", "B", "B", "B", "B", "Hf", "Hf", "Hf", "Hf", "Hf", "Hf", "Hf", "Hf", "Hf", "B", "B", "B", "B", "B", "B", "B", "B", "B", "B", "B", "B", "B", "B", "B", "B", "B", "B", "Cu", "Cu", "Cu", "Cu", "Cu", "Cu", "Cu", "Cu", "Cu", "Cu", "Cu", "Cu", "Cu", "Cu", "Cu", "Cu", "Cu", "Cu", "Cu", "Cu", "Cu", "Cu", "Cu", "Cu", "Cu", "Cu", "Cu", "Cu", "Cu", "Cu", "Cu", "Cu", "Cu", "Cu", "Cu", "Cu", "Cu", "Cu", "Cu", "Cu", "Cu", "Cu", "Cu", "Cu", "Cu", "Cu", "Cu", "Cu", "Cu", "Cu", "Cu", "Cu"], "positions_angstrom": [[0.0, 0.0, 5.5], [-1.566, 2.713, 5.5], [-3.132, 5.426, 5.5], [3.132, 0.0, 5.5], [1.566, 2.713, 5.5], [0.0, 5.426, 5.5], [6.265, 0.0, 5.5], [4.699, 2.713, 5.5], [3.132, 5.426, 5.5], [0.001, 1.808, 7.176], [-1.566, 4.521, 7.176], [-3.132, 7.234, 7.176], [3.133, 1.808, 7.176], [1.567, 4.521, 7.176], [0.001, 7.234, 7.176], [6.265, 1.808, 7.176], [4.699, 4.521, 7.176], [3.133, 7.234, 7.176], [1.566, 0.905, 7.176], [-0.0, 3.617, 7.176], [-1.567, 6.33, 7.176], [4.698, 0.905, 7.176], [3.132, 3.617, 7.176], [1.566, 6.33, 7.176], [7.83, 0.905, 7.176], [6.264, 3.617, 7.176], [4.698, 6.33, 7.176], [0.0, 0.0, 8.914], [-1.566, 2.713, 8.914], [-3.132, 5.425, 8.914], [3.132, 0.0, 8.914], [1.566, 2.713, 8.914], [-0.0, 5.425, 8.914], [6.265, 0.0, 8.914], [4.698, 2.713, 8.914], [3.132, 5.425, 8.914], [0.001, 1.81, 10.658], [-1.565, 4.521, 10.663], [-3.129, 7.232, 10.655], [3.136, 1.806, 10.658], [1.567, 4.519, 10.664], [0.004, 7.233, 10.662], [6.265, 1.809, 10.658], [4.699, 4.518, 10.657], [3.132, 7.232, 10.657], [1.569, 0.902, 10.663], [0.002, 3.615, 10.655], [-1.566, 6.331, 10.658], [4.702, 0.905, 10.658], [3.135, 3.615, 10.657], [1.57, 6.332, 10.656], [7.833, 0.906, 10.661], [6.264, 3.617, 10.657], [4.7, 6.33, 10.664], [0.003, 0.004, 12.389], [-1.57, 2.725, 12.4], [-3.139, 5.426, 12.396], [3.146, -0.004, 12.401], [1.57, 2.704, 12.397], [0.004, 5.429, 12.388], [6.276, 0.011, 12.403], [4.696, 2.711, 12.412], [3.13, 5.42, 12.396], [0.016, 1.826, 14.056], [-1.563, 4.537, 14.142], [-3.127, 7.222, 14.01], [3.144, 1.772, 14.102], [1.545, 4.517, 14.156], [0.036, 7.213, 14.131], [6.281, 1.846, 14.106], [4.658, 4.516, 14.082], [3.136, 7.245, 14.034], [1.561, 0.87, 14.14], [-0.004, 3.619, 14.009], [-1.56, 6.341, 14.06], [4.736, 0.897, 14.106], [3.114, 3.584, 14.086], [1.593, 6.329, 14.035], [7.858, 0.923, 14.135], [6.237, 3.651, 14.096], [4.692, 6.341, 14.159], [7.202, 3.216, 15.951], [9.72, 3.827, 16.041], [7.903, 5.685, 16.056], [6.087, 7.567, 16.039], [9.004, 1.317, 16.048], [12.21, 4.444, 16.007], [10.431, 6.316, 16.037], [8.634, 8.169, 15.948], [11.516, 1.912, 15.996], [5.348, 5.093, 15.992], [12.97, 6.955, 16.051], [15.884, 0.691, 15.926], [14.037, 2.588, 15.71], [7.53, 1.738, 18.01], [10.093, 2.356, 18.033], [8.256, 4.216, 18.029], [6.441, 6.099, 18.036], [4.652, 7.996, 18.054], [12.628, 2.973, 17.989], [10.798, 4.868, 18.036], [8.978, 6.75, 18.028], [11.894, 0.473, 18.02], [15.114, 3.592, 17.977], [13.315, 5.483, 18.03], [11.507, 7.392, 18.021], [14.406, 1.126, 17.964], [7.9, 0.274, 20.038], [10.43, 0.9, 20.038], [8.623, 2.778, 20.038], [6.816, 4.656, 20.038], [5.009, 6.534, 20.038], [12.96, 1.526, 20.038], [11.153, 3.404, 20.038], [9.346, 5.282, 20.038], [7.538, 7.16, 20.038], [15.49, 2.152, 20.038], [13.683, 4.03, 20.038], [11.876, 5.908, 20.038], [10.068, 7.786, 20.038], [7.177, 3.195, 22.094], [9.707, 3.821, 22.094], [7.9, 5.699, 22.094], [6.093, 7.577, 22.094], [8.984, 1.317, 22.094], [12.237, 4.447, 22.094], [10.43, 6.325, 22.094], [8.623, 8.203, 22.094], [11.514, 1.943, 22.094], [5.37, 5.073, 22.094], [12.96, 6.951, 22.094], [15.851, 0.691, 22.094], [14.044, 2.569, 22.094]]}, "structure_relaxed_by_DFT": {"cell_angstrom": [[9.397, 0.0, 0.0], [-4.699, 8.138, 0.0], [0.0, 0.0, 27.594]], "elements": ["Hf", "Hf", "Hf", "Hf", "Hf", "Hf", "Hf", "Hf", "Hf", "B", "B", "B", "B", "B", "B", "B", "B", "B", "B", "B", "B", "B", "B", "B", "B", "B", "B", "Hf", "Hf", "Hf", "Hf", "Hf", "Hf", "Hf", "Hf", "Hf", "B", "B", "B", "B", "B", "B", "B", "B", "B", "B", "B", "B", "B", "B", "B", "B", "B", "B", "Hf", "Hf", "Hf", "Hf", "Hf", "Hf", "Hf", "Hf", "Hf", "B", "B", "B", "B", "B", "B", "B", "B", "B", "B", "B", "B", "B", "B", "B", "B", "B", "B", "Cu", "Cu", "Cu", "Cu", "Cu", "Cu", "Cu", "Cu", "Cu", "Cu", "Cu", "Cu", "Cu", "Cu", "Cu", "Cu", "Cu", "Cu", "Cu", "Cu", "Cu", "Cu", "Cu", "Cu", "Cu", "Cu", "Cu", "Cu", "Cu", "Cu", "Cu", "Cu", "Cu", "Cu", "Cu", "Cu", "Cu", "Cu", "Cu", "Cu", "Cu", "Cu", "Cu", "Cu", "Cu", "Cu", "Cu", "Cu", "Cu", "Cu", "Cu", "Cu"], "positions_angstrom": [[0.0, 0.0, 5.5], [-1.566, 2.713, 5.5], [-3.132, 5.426, 5.5], [3.132, 0.0, 5.5], [1.566, 2.713, 5.5], [0.0, 5.426, 5.5], [6.265, 0.0, 5.5], [4.699, 2.713, 5.5], [3.132, 5.426, 5.5], [0.001, 1.808, 7.176], [-1.566, 4.521, 7.176], [-3.132, 7.234, 7.176], [3.133, 1.808, 7.176], [1.567, 4.521, 7.176], [0.001, 7.234, 7.176], [6.265, 1.808, 7.176], [4.699, 4.521, 7.176], [3.133, 7.234, 7.176], [1.566, 0.905, 7.176], [-0.0, 3.617, 7.176], [-1.567, 6.33, 7.176], [4.698, 0.905, 7.176], [3.132, 3.617, 7.176], [1.566, 6.33, 7.176], [7.83, 0.905, 7.176], [6.264, 3.617, 7.176], [4.698, 6.33, 7.176], [0.0, 0.0, 8.914], [-1.566, 2.713, 8.914], [-3.132, 5.425, 8.914], [3.132, 0.0, 8.914], [1.566, 2.713, 8.914], [0.0, 5.425, 8.914], [6.265, 0.0, 8.914], [4.698, 2.713, 8.914], [3.132, 5.425, 8.914], [-0.0, 1.81, 10.645], [-1.567, 4.521, 10.646], [-3.131, 7.232, 10.643], [3.134, 1.808, 10.644], [1.565, 4.52, 10.647], [0.001, 7.233, 10.646], [6.263, 1.81, 10.644], [4.696, 4.518, 10.644], [3.13, 7.233, 10.644], [1.566, 0.902, 10.648], [-0.001, 3.615, 10.643], [-1.568, 6.33, 10.645], [4.699, 0.905, 10.644], [3.133, 3.614, 10.644], [1.568, 6.33, 10.644], [7.831, 0.905, 10.646], [6.261, 3.617, 10.644], [4.697, 6.329, 10.648], [0.0, -0.0, 12.371], [-1.572, 2.723, 12.375], [-3.144, 5.425, 12.373], [3.144, -0.007, 12.376], [1.567, 2.701, 12.373], [0.001, 5.424, 12.37], [6.273, 0.01, 12.376], [4.694, 2.708, 12.382], [3.125, 5.418, 12.373], [0.009, 1.819, 14.04], [-1.572, 4.538, 14.107], [-3.129, 7.219, 14.008], [3.139, 1.773, 14.066], [1.544, 4.511, 14.121], [0.031, 7.217, 14.094], [6.276, 1.839, 14.07], [4.657, 4.515, 14.056], [3.131, 7.246, 14.029], [1.563, 0.872, 14.106], [-0.012, 3.616, 14.008], [-1.561, 6.336, 14.045], [4.728, 0.896, 14.072], [3.11, 3.584, 14.06], [1.584, 6.327, 14.021], [7.85, 0.924, 14.099], [6.236, 3.645, 14.064], [4.684, 6.338, 14.126], [7.22, 3.215, 15.877], [9.731, 3.83, 16.015], [7.892, 5.686, 16.021], [6.089, 7.583, 16.013], [8.994, 1.321, 16.01], [12.208, 4.466, 15.952], [10.422, 6.33, 16.0], [8.617, 8.171, 15.876], [11.508, 1.923, 15.935], [5.359, 5.113, 15.932], [12.974, 6.956, 16.024], [15.884, 0.669, 15.844], [14.043, 2.619, 15.579], [7.521, 1.736, 17.94], [10.093, 2.357, 17.972], [8.258, 4.216, 17.962], [6.44, 6.107, 17.979], [4.651, 8.001, 17.999], [12.633, 2.982, 17.909], [10.801, 4.878, 17.97], [8.973, 6.759, 17.96], [11.894, 0.486, 17.957], [15.122, 3.596, 17.893], [13.324, 5.483, 17.969], [11.506, 7.396, 17.96], [14.403, 1.133, 17.874], [7.902, 0.275, 19.949], [10.432, 0.901, 19.949], [8.625, 2.779, 19.949], [6.818, 4.657, 19.949], [5.011, 6.535, 19.949], [12.962, 1.527, 19.949], [11.155, 3.405, 19.949], [9.348, 5.283, 19.949], [7.541, 7.161, 19.949], [15.492, 2.153, 19.949], [13.685, 4.031, 19.949], [11.878, 5.909, 19.949], [10.071, 7.787, 19.949], [7.179, 3.196, 22.005], [9.709, 3.822, 22.005], [7.902, 5.7, 22.005], [6.095, 7.578, 22.005], [8.986, 1.318, 22.005], [12.239, 4.448, 22.005], [10.432, 6.326, 22.005], [8.625, 8.204, 22.005], [11.516, 1.944, 22.005], [5.372, 5.074, 22.005], [12.962, 6.952, 22.005], [15.853, 0.692, 22.005], [14.046, 2.57, 22.005]]}, "work_of_adhesion_is_capped": "The calculated work to part is larger than the metal's own work of cohesion, so the work of adhesion is the latter. The work to part is the interface's, and a margin of under about 0.1 J/m² doesn't settle which would break first.", "run_times": ["search of a film's placings with PET-MAD (133 atoms): 49 s on 16 vCPUs (Intel Xeon).", "r²SCAN+rVV10 relaxation of a slab, 5 runs (52 to 133 atoms): 41 to 534 s each on 16 vCPUs (AMD EPYC, Intel Xeon)."]}